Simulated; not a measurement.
{"formula": "Mg4ZrN4", "space_group": "P-1", "property": "point defect", "of": {"defect": "Li on Mg's site", "site": ["Mg", "2i", 0.2445, 0.9963, 0.0808]}, "method": {"name": "r²SCAN supercell at one k-point, searched from several starting structures in PBEsol, corrected for its size, and set against HSE06's band edges", "program": "VASP 6.6.1, with our DFT code for the band edges and the permittivity, and pydefect 0.10.1 for the correction", "known_error": "Twenty-four acceptors' levels were 0.26 eV from measured ones on average, and mostly too deep, and localised holes were up to 0.8 eV too deep; formation energies were 0.5 eV off for Schottky and Frenkel pairs, nearly all in halides, and a like calculation of neutral oxygen vacancies was 0.8 eV off."}, "notes": ["Aligned by the mean electrostatic potential, HSE06's valence-band top lies 0.59 eV below r²SCAN's, and its conduction-band bottom 0.04 eV below r²SCAN's, whose gap is 1.85 eV with the supercell's settings. Unless it is said below, a deep level stays put while those edges move, so its depth changes by that edge's shift.", "The remaining notes are on the crystal's structure and ground state.", "The gap in r²SCAN is typically 20 to 30% too narrow, by our tests."], "caution": "Some of these results are doubtful; see the notes after them.", "values": {"host_band_gap_eV": 2.41, "stable_charges": [0, -1], "further_charges_may_be_stable": true, "transition_levels": [{"charges": "0/-1", "above_valence_band_eV": 0.7, "below_conduction_band_eV": 1.71, "kind": "hole localised at the defect"}], "formation_energy_with_fermi_level_at_valence_band_top_eV": {"+1": 2.47, "0": 1.56, "-1": 2.26}, "formation_energy_with_fermi_level_in_mid_gap_eV": 1.06, "growth_for_these_energies": {"favours_the_defect": "most", "chemical_potentials_from_elements_at_0_K_eV": {"Li": -0.49, "Mg": -0.85}, "in_equilibrium_with": ["the phases into which the crystal would decompose, in its place", "N₂ gas at 1000 K and 1 bar", "solid Mg₃N₂ from the Materials Project", "solid MgZrN₂ from the Materials Project", "solid Li₂ZrN₂ from the Materials Project"]}, "unpaired_electrons": {"0": 1, "-1": 0}, "capture_of_a_carrier": {"charge_before": 0, "captures": "electron", "zero_phonon_line_eV": 1.71, "relaxation_energy_eV": 0.59, "mean_phonon_energy_meV": 63, "huang_rhys_factor": 9.4, "classical_barrier_to_nonradiative_capture_eV": 0.53, "emission_peak_if_radiative_eV": 1.12, "emission_width_at_300_K_eV": 0.49}}, "structure": {"cell": {"a": 5.596, "b": 5.639, "c": 8.385, "alpha": 70.53, "beta": 81.18, "gamma": 67.37}, "sites": [["Mg", "2i", 0.2175, 0.3341, 0.2824], ["Mg", "2i", 0.2402, 0.5535, 0.9287], ["Mg", "2i", 0.2445, 0.9963, 0.0808], ["Mg", "2i", 0.2572, 0.7359, 0.5003], ["Zr", "2i", 0.2306, 0.1092, 0.7172], ["N", "2i", 0.0056, 0.0846, 0.3043], ["N", "2i", 0.0219, 0.3168, 0.8826], ["N", "2i", 0.3465, 0.3388, 0.4947], ["N", "2i", 0.4952, 0.8009, 0.8993]], "relaxed_in": "r²SCAN", "starting_structure": "a calculated one from the Materials Project"}, "ground_state": {"method": "r²SCAN", "program": "our DFT code", "energy_above_hull_meV_per_atom": 115, "magnetic_order": "none"}, "notes_on_the_results": {"notes": ["Charges from +1 to −1 were calculated, in a supercell of 72 atoms whose images lie 10.4 Å apart. There, at one mean-value k-point, away from Γ, VASP relaxed twelve defect structures with PBEsol, and then, with r²SCAN, the best at each charge that the defect held. A relaxation stops, often at its first step in the second functional, once it is predicted to gain under 4 meV more in the first or 8 meV in the second, and that gain is counted. One that runs out of steps may have up to 50 meV left. The size correction (after Kumagai and Oba) uses a static permittivity of 12.3 to 16.7 by axis. Of three sites it is on the one that is lowest at a charge of −1, by 0.13 and 0.39 eV in PBEsol. Its other charges were started only there, and on another site its levels may differ. Of the four sites that Mg has, only three were calculated.", "At the level (0/−1) the hole is localised on a pair of N that were 2.97 Å apart. Its energy is taken from the orbital that it empties, in the distorted cell with that orbital filled, since r²SCAN would spread it out, and moves with the valence-band top from r²SCAN to HSE06. It isn't known whether the defect can turn positive, since no starting structure put a second hole into the first one's distortion.", "At a charge of −1, it has 4 N at 2.08 to 2.29 Å, where Mg had 4 N at 2.12 to 2.22 Å. At a charge of 0 the defect has the localised hole. It is shared by two N, which close from 2.97 to 2.74 Å and hold 35% and 32% of its orbital.", "These energies put the crystal 115 meV per atom above its competing phases of other formulas, so it is taken as level with them, which narrows the chemical potentials' range or fixes them.", "At a charge of 0 the defect can capture an electron from the conduction-band bottom, which frees 1.71 eV. The atoms then move, by 1.4 amu^½ Å in mass-weighted distance, and give 0.59 eV to phonons, so the emission peaks at 1.12 eV. Of that relaxation, 0.20 eV is the correction for the cell's size, mostly for the ions' polarisation beyond it. The motion and its forces are only those within the cell. By the forces that set off that motion, the phonons' mean energy is 63 meV, and so the Huang–Rhys factor is 9.4. That makes the band 0.45 eV wide at half its height in the cold, and 0.49 eV at 300 K. The two states' parabolas cross 0.53 eV up, which is the classical barrier to capture without light. Any error in HSE06's gap passes into these energies. Stiff modes rule the phonons' mean energy, so the Huang–Rhys factor is a lower bound. In our tests in GaN, this method's emission peaks were 0.15 to 0.9 eV too low.", "By this method a hole also traps itself in the perfect crystal, by 0.36 eV, so no more than the rest of its depth binds it to the defect.", "N₂ is taken as no richer than at 1000 K and 1 bar, and all else is at 0 K. With the Fermi level less than 0.15 eV below the conduction-band bottom its energy is below zero, so it would form until it had pushed the Fermi level back. No growth is in equilibrium with so unstable a crystal. Its own atoms' chemical potentials are on average 0.12 eV higher than those that are used, and one element's may be many times that, which would shift the formation energies, but not the levels.", "Only the nearest neighbours are listed, so longer bonds may be left out. HSE06 often makes so wide a gap too narrow, by a few tenths of an eV or, in the widest, by over 2 eV, so levels may lie further from one edge or both than is given, and one just inside the true gap may be missed. The edges' error also passes into the formation energies of charged states, and of those with a shallow or localised carrier."]}, "run_times": {"this_property": ["Our DFT code, r²SCAN single point (18 atoms, 48 k-points): 8 s on 4 vCPUs (AMD EPYC 9R45).", "Our DFT code, HSE06 single point with band energies (18 atoms, 48 k-points, bands at 2 k-points): 1.9 min on 16 vCPUs (AMD EPYC).", "Our DFT code, r²SCAN single point with band energies (18 atoms, 90 k-points, bands at 4 k-points): 8 s on 16 vCPUs (AMD EPYC).", "Our DFT code, r²SCAN DFPT Γ-point phonons, permittivity and Born charges with their ground state (18 atoms, 75 k-points, further k-points of its own for the field's response): 71 s on 16 vCPUs (AMD EPYC).", "pydefect, finite-size charge corrections, 20 runs: 2 to 3 s each on 4 vCPUs, summing to 46 s.", "Its runs, timed or not, include those on the perfect crystal, and any on an element, but not those behind its hull of competing phases."]}}